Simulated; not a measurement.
{"formula": "BaGe(PO4)2", "space_group": "C2/m", "property": "pair of antisites", "of": {"defect": "Ba and Ge on each other's sites", "ends_as": "another defect, in which an exchanged atom lies far from the site that it was given", "charge": 0}, "method": {"name": "r²SCAN supercell, relaxed in a fixed cell", "program": "dft", "known_error": "It wasn't checked against measurement; in our tests larger cells changed it by up to 0.52 eV, and may change it by more where the two atoms aren't neighbours or leave their sites."}, "notes": ["Two nearby atoms of unlike elements, from among Ba and Ge, were exchanged in a supercell of 96 atoms that repeats every 10.6 Å, and all atoms were relaxed in the fixed cell.", "Only the neutral defect was calculated, though in a crystal with a gap a charged one may cost less.", "The remaining notes are on the crystal's structure and ground state.", "The gap in r²SCAN is typically 20 to 30% too narrow, by our tests."], "values": {"energy_to_exchange_two_nearby_atoms_eV": 7.02}, "structure": {"cell": {"a": 7.978, "b": 5.091, "c": 7.735, "beta": 95.07}, "sites": [["Ba", "2a", 0, 0, 0], ["Ge", "2c", 0, 0, 0.5], ["P", "4i", 0.3694, 0, 0.696], ["O", "4i", 0.2291, 0, 0.5493], ["O", "4i", 0.3174, 0, 0.8794], ["O", "8j", 0.0189, 0.253, 0.3244]], "relaxed_in": "r²SCAN", "starting_structure": "a measured one from the Crystallography Open Database"}, "ground_state": {"method": "r²SCAN", "program": "dft", "energy_above_hull_meV_per_atom": 0, "magnetic_order": "none"}, "notes_on_the_results": {"notes": ["The pair is Ba–Ge (3.87 Å), whose exchange takes 7.02 eV.", "The exchanged Ge ends 1.9 Å and the exchanged Ba ends 1.4 Å from the site that it was given, so the energy is that of what the swap turns into, and not of a plain pair of antisites. The distances that shorten by 0.4 Å or more, to under 3.6 Å, are 3 Ge–O from 2.80 to 1.73 Å, 2 Ba–O from 4.15 to 2.66 Å, 1 Ba–Ge from 3.87 to 3.20 Å, 2 Ba–O from 3.38 to 2.74 Å, 1 Ge–O from 4.08 to 1.84 Å, 2 Ba–O from 4.69 to 2.90 Å and 28 more, which may include new bonds. In all, 1 Ge, 1 Ba, 1 P and 6 O move by 0.6 to 3.2 Å.", "The crystal's gap in r²SCAN is 5.34 eV, and the swap leaves 2.0 electrons in it, about 0.4 eV above the valence band, and 2.0 empty states in it, about 3.5 eV above the valence band. Further filled levels lie up to about 0.3 eV above the valence band.", "A learned potential (PET-OMat) gave DFT its first guess, and found no other low minimum by pushing the atoms around this pair, leaving aside any in which it goes back."]}, "run_times": {"this_property": ["The learned potential PET-OMat, relaxations of a supercell with an antisite pair (96 atoms, 1 defect position): 2.7 min on 16 vCPUs (Intel Xeon).", "r²SCAN relaxation in a fixed cell, 2 runs (96 atoms, 6 k-points): 66 s (20 steps) and 75 s (18 steps) on 16 vCPUs (AMD EPYC).", "r²SCAN single point, 3 runs (96 atoms): from 31 s to 39 s (both of those: 6 k-points, spin-polarised) on 16 vCPUs (AMD EPYC), summing to 1.7 min.", "r²SCAN single point, 2 runs (12 atoms): 6 s (48 k-points) and 9 s (128 k-points) on 4 vCPUs (AMD EPYC).", "Together these used 1.8 vCPU-hours.", "Its runs, timed or not, include those on the perfect crystal."]}}